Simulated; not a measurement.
{"formula": "La4Au2O9", "space_group": "Pbcn", "property": "Mössbauer parameters", "of": {"nucleus": "197Au"}, "method": {"name": "r²SCAN", "program": "dft", "known_error": "Those of linear gold(I) were 11 to 38% too small, and those of square-planar gold(III) up to 1.9 mm/s off, most of all where the measured one is near zero."}, "notes": ["Spin–orbit coupling is left out, which can move the gradients at and beside Au. In our tests it moved some heavy elements' by next to nothing, and Bi's in Bi₂Se₃ by over half.", "The remaining notes are on the crystal's structure and ground state.", "In our tests on compounds of Rh, Ir, Pd, Pt or Au with oxygen or a halogen, the gap in r²SCAN was typically 30 to 50% narrower than HSE06's, which may itself be too wide."], "structure": {"cell": {"a": 12.121, "b": 6.342, "c": 12.123}, "sites": [["La", "8d", 0.0111, 0.243, 0.089], ["La", "8d", 0.1598, 0.1989, 0.7641], ["Au", "8d", 0.229, 0.4217, 0.511], ["O", "4c", 0, 0.0228, 0.25], ["O", "8d", 0.0799, 0.391, 0.5859], ["O", "8d", 0.1181, 0.0554, 0.9475], ["O", "8d", 0.1643, 0.4436, 0.356], ["O", "8d", 0.1991, 0.1189, 0.1566]], "relaxed_in": "r²SCAN", "starting_structure": "a measured one from the Crystallography Open Database"}, "values": {"sites": {"Au": {"isomer_shift_mm_per_s": null, "quadrupole_splitting_mm_per_s": 1.29, "Vzz_1e21_V_per_m2": 12.0, "asymmetry": 0.27, "Vzz_axis": "at 89° to its shortest bond (to O)"}}}, "ground_state": {"method": "r²SCAN", "program": "dft", "energy_above_hull_meV_per_atom": 7, "magnetic_order": "none"}, "notes_on_the_results": {"notes": ["The parameters are for atoms at rest. Velocities are for the γ ray of 77.3 keV. The splitting has the sign of eQVzz, for the ground level's tabulated quadrupole moment Q of +547 mb (Stone, IAEA, INDC(NDS)-0833, 2021).", "At Au the isomer shift comes out as +1.45 mm/s.", "By Löwdin's projections in the DFT code, Au's d orbitals hold 9.03 electrons, and dxy + dx²−y² − (dxz + dyz)/2 − dz² is −0.65, with z along the axis of Vzz. These counts move charge from anions to cations, so they compare only between sites with like neighbours, and to about 0.03 electron. A positive imbalance makes Vzz more positive, but uneven p orbitals, which aren't counted, often outweigh it.", "The isomer shift is against a source in Pt, from the density at the nucleus by a straight line that is fitted to the measured shifts of 12 sites. It misses those by nearly a fifth of their range, so the shift isn't given as a value."]}, "run_times": {"this_property": ["r²SCAN single point with electric field gradients (60 atoms, 54 k-points): 3.6 min on 4 vCPUs (Intel Xeon).", "r²SCAN single point (60 atoms, 54 k-points): 73 s on 16 vCPUs (AMD EPYC).", "Together these used 34 vCPU-minutes."]}}